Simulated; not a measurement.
{"formula": "AgAuSn", "space_group": "R-3m", "property": "orbital make-up of the electronic states", "method": {"name": "r²SCAN, with Löwdin's projections of the states", "program": "our DFT code", "known_error": "In our tests on 61 crystals, our DFT code and VASP agreed within 0.05 eV on a centre and 1 point on a share nine times in ten, but another choice of orbitals often changes a share by 10 to 60% of itself, and typically moves a centre by 0.1 eV, or by 0.3 for an early metal's d and 0.7 for a metal's p."}, "notes": ["Our DFT code projects the states on free atoms' orbitals, made orthogonal by Löwdin's method, and our own script averages over energy, so counts and shares are approximate.", "A shell's centre is the mean energy of the middle 80% of its filled states, over all its element's atoms, and its marks are the means around their 10% and 90% points. Its count includes its share of the bonds, so a formally empty shell has one too.", "Energies are from the Fermi level, and states are counted down to −12 eV, or −17 for Sn 5s and Sn 5p. A shell may have gaps between its marks, so its centre is a mean and needn't be a level. Weight in a distant band can pull a mark far out, and the centre too.", "Densities of states are of both spins, and are converged to about 5%, except beside narrow peaks and in dips. Those at the Fermi level are averaged over about 0.1 eV, so beside a steep edge they take in its tail.", "The rest of the states lies in shells that aren't named, such as most elements' outer s, or in no orbital, as between the atoms. Most metals' empty p shells aren't projected on, so their neighbours' counts and shares take in part of that weight.", "These states are calculated without spin–orbit coupling, which would split Au 5d and Sn 5p."], "structure": {"cell": {"a": 4.573, "c": 21.606}, "sites": [["Ag", "3a", 0, 0, 0], ["Ag", "3b", 0, 0, 0.5], ["Au", "6c", 0, 0, 0.1256], ["Sn", "6c", 0, 0, 0.2617]], "relaxed_in": "r²SCAN", "starting_structure": "a calculated one from the Alexandria database"}, "values": {"filled_shells": {"Ag 4d": {"electrons_per_atom": 9.8, "centre_eV": -4.8, "lower_mark_eV": -6.2, "upper_mark_eV": -3.5}, "Au 5d": {"electrons_per_atom": 9.7, "centre_eV": -5.02, "lower_mark_eV": -6.5, "upper_mark_eV": -3.4}, "Sn 5s": {"electrons_per_atom": 1.7, "centre_eV": -7.05, "lower_mark_eV": -9.3, "upper_mark_eV": -2.0}, "Sn 5p": {"electrons_per_atom": 2.8, "centre_eV": -3.16, "lower_mark_eV": -6.5, "upper_mark_eV": -0.5}}, "states_at_the_fermi_level_per_eV_per_atom": 0.28, "mean_states_per_eV_per_atom_in_ranges_from_the_fermi_level": {"−1.5 to 0 eV": 0.33, "−0.3 to 0 eV": 0.27, "0 to 0.3 eV": 0.33, "0 to 1.5 eV": 0.32}, "shares_at_the_fermi_level_percent": {"Sn 5p": 55, "Au 5d": 9, "Sn 5s": 8, "Ag 4d": 6, "the rest": 22}, "states_at_the_fermi_level_per_eV_per_atom_of_its_element": {"Ag 4d": 0.05, "Au 5d": 0.073, "Sn 5s": 0.068, "Sn 5p": 0.47}}, "ground_state": {"method": "r²SCAN", "program": "our DFT code", "energy_above_hull_meV_per_atom": 75, "magnetic_order": "none"}, "notes_on_the_results": {"notes": ["Within 1.5 eV of the Fermi level the density of states, per eV and atom and averaged over about 0.1 eV, is highest (0.39) at −0.90 eV. Within 1.5 eV of the Fermi level it is lowest (0.25) at the upper end of that range."]}, "run_times": {"this_property": ["Our DFT code, r²SCAN single point with density of states (6 atoms, 9×9×9 k-mesh, 17×17×17 k-mesh for the density of states): 45 s on 16 vCPUs (Intel Xeon)."]}}